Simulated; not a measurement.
{"formula": "Ba5Sr2Ca12", "space_group": "P-1", "property": "Bader charges", "method": {"name": "r²SCAN, with Bader's analysis of the density", "program": "our DFT code", "known_error": "In our tests on over 100 crystals, our DFT code's and VASP's mean charges of an element differed by 0.01 e in the median, and by about 0.3 e at most, in perchlorates, where our DFT code's match a calculation with all the electrons."}, "notes": ["Sites are numbered by element in the order of the structure's list, and are given only where an element's atoms differ by 0.05 e or more.", "A Bader charge is not an oxidation state: in a salt it's usually smaller, and in an alloy it also counts how the atoms share the space.", "Our own script averages the atoms' charges, and gives any maximum of the density on a bond between two like atoms of a non-metal or metalloid to those atoms.", "Electrons between the atoms, as in an electride, count as an atom's unless the density has a maximum there."], "caution": "The crystal's structure or ground state is in some doubt; see the notes after the results.", "values": {"mean_charges_e": {"Ba": 0.54, "Sr": 0.7, "Ca": -0.34}, "charges_of_unlike_sites_e": {"Ba1": 0.58, "Ba2": 0.51, "Ba3": 0.55, "Ba4": 0.54, "Ba5": 0.53, "Ca1": -0.74, "Ca2": -0.04, "Ca3": -0.64, "Ca4": -0.4, "Ca5": 0.0, "Ca6": -0.13, "Ca7": -0.27, "Ca8": -0.26, "Ca9": -0.47, "Ca10": -0.59, "Ca11": -0.1, "Ca12": -0.47}, "mean_basin_volumes_Å3": {"Ba": 47.4, "Sr": 37.2, "Ca": 54.4}}, "structure": {"cell": {"a": 7.008, "b": 11.232, "c": 24.527, "alpha": 92.67, "beta": 90.83, "gamma": 91.4}, "sites": [["Ba", "2i", 0.2252, 0.0867, 0.3664], ["Ba", "2i", 0.2266, 0.756, 0.2513], ["Ba", "2i", 0.241, 0.4185, 0.1357], ["Ba", "2i", 0.2557, 0.7499, 0.9235], ["Ba", "2i", 0.2664, 0.7443, 0.5771], ["Sr", "2i", 0.1192, 0.1077, 0.8703], ["Sr", "2i", 0.3858, 0.3903, 0.6334], ["Ca", "2i", 0.0281, 0.8233, 0.7729], ["Ca", "2i", 0.0804, 0.4495, 0.3198], ["Ca", "2i", 0.1429, 0.7493, 0.4185], ["Ca", "2i", 0.1984, 0.4049, 0.9682], ["Ca", "2i", 0.2422, 0.4231, 0.474], ["Ca", "2i", 0.2516, 0.0728, 0.0272], ["Ca", "2i", 0.2642, 0.4197, 0.804], ["Ca", "2i", 0.2738, 0.0695, 0.6958], ["Ca", "2i", 0.2934, 0.0903, 0.532], ["Ca", "2i", 0.3572, 0.7491, 0.0834], ["Ca", "2i", 0.4183, 0.0427, 0.1774], ["Ca", "2i", 0.4685, 0.6881, 0.7299]], "relaxed_in": "r²SCAN", "starting_structure": "a calculated one from the Alexandria database"}, "ground_state": {"method": "r²SCAN", "program": "our DFT code", "energy_above_hull_meV_per_atom": 56, "magnetic_order": "antiferromagnetic"}, "notes_on_the_results": {"notes": ["The remaining notes are on the crystal's structure and ground state.", "The crystal's relaxation began in space group C2/m with 19 atoms in the primitive cell, and didn't keep that symmetry.", "Only some starts reach its moments, and DFT often gives such a metal moments that the real one lacks, so this one's may not be real."]}, "run_times": {"this_property": ["Our DFT code, r²SCAN single point with Bader charges, with its SCF unconverged (76 atoms, 28 k-points, spin-polarised): 48 min on 32 vCPUs (Intel Xeon).", "Our DFT code, r²SCAN single point with Bader charges (76 atoms, 28 k-points, spin-polarised): 4.3 h on 32 vCPUs (Intel Xeon).", "Together these used 162 vCPU-hours."]}}